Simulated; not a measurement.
{"formula": "Tl3DyTm2Se6", "space_group": "C2/m", "property": "effective masses", "method": {"name": "r²SCAN+rVV10 without spin–orbit coupling or phonons, as the bare bands' conductivity masses, averaged over each edge's carriers at 300 K", "program": "Our DFT code and BoltzTraP2 26.3.1", "known_error": "We have no test with 4f electrons in the core, and in our tests against HSE06 with spin–orbit coupling, r²SCAN's mean masses were 8% off for the electrons of 12 semiconductors and 13% off for the holes of nine, which were mostly too light."}, "notes": ["A carrier's mass is the harmonic mean over directions.", "The distance to the next band is the least at one k-point, among the states within 0.1 eV of the edge.", "Spin–orbit coupling on its heavy atoms can change the masses markedly.", "Real 4f levels, which are left out, can lie within the gap, and then take the place of a band edge.", "Coordinates of k are in the reciprocal axes of the conventional cell.", "The remaining notes are on the crystal's structure and ground state.", "Dy and Tm are calculated as trivalent, with their 4f electrons held in the core, so those moments and levels are left out. Their PAW files are pslibrary's, regenerated with an added f projector that was set by agreement with VASP.", "Tm's empty 4f level may really lie below the conduction band, and narrow the gap.", "The gap in r²SCAN+rVV10 is typically 20 to 30% too narrow, by our tests.", "With spin–orbit coupling a gap in r²SCAN+rVV10 is usually too narrow, so it needn't be nearer the real one than the gap without.", "The ground state's values with spin–orbit coupling are our DFT code's without it, plus the changes that VASP finds in r²SCAN, since our DFT code can't add it with our PAW files that hold 4f electrons in the core."], "caution": "The crystal's structure or ground state is in some doubt; see the notes after the results.", "structure": {"cell": {"a": 7.087, "b": 12.276, "c": 8.054, "beta": 107.06}, "sites": [["Tl", "2a", 0, 0, 0], ["Tl", "4g", 0, 0.3344, 0], ["Dy", "2d", 0, 0.5, 0.5], ["Tm", "4h", 0, 0.1668, 0.5], ["Se", "4i", 0.231, 0, 0.703], ["Se", "8j", 0.2365, 0.3316, 0.704]], "relaxed_in": "r²SCAN+rVV10", "starting_structure": "a calculated one from the Alexandria database"}, "values": {"electron_mass_mₑ": 0.84, "electron_masses_by_direction_mₑ": {"normal to the ab plane": 0.73, "along b": 0.9, "along a": 0.91}, "electron_density_of_states_mass_mₑ": 2.5, "effective_density_of_conduction_states_at_300_K_per_cm3": 9.6e+19, "conduction_bottom_at": "near k = (0.09, 1, −0.05)", "distance_to_the_next_conduction_band_eV": 0.06, "hole_mass_mₑ": 0.28, "hole_masses_by_direction_mₑ": {"normal to the ab plane": 0.15, "along b": 0.47, "along a": 0.47}, "hole_density_of_states_mass_mₑ": 0.31, "effective_density_of_valence_states_at_300_K_per_cm3": 4.4e+18, "valence_top_at": "zone-boundary point k = (0, 0, 0.5)", "distance_to_the_next_valence_band_eV": 0.99}, "ground_state": {"method": "r²SCAN+rVV10", "program": "our DFT code", "energy_above_hull_meV_per_atom": 0, "magnetic_order_without_4f_moments": "none"}, "notes_on_the_results": {"notes": ["The remaining notes are on the crystal's structure and ground state.", "The ground state's band edges weren't searched for again with spin–orbit coupling, so its gap with that may be too wide."]}, "run_times": {"this_property": ["Our DFT code, r²SCAN+rVV10 single point with band energies, 6 runs (12 atoms, 30 k-points): from 14 s (bands at 55 k-points) to 43 s (bands at 320 k-points) on 16 vCPUs (Intel Xeon), summing to 3.0 min.", "Our DFT code, r²SCAN+rVV10 single point with band energies (12 atoms, 30 k-points, bands at 1 k-point): 10 s on 4 vCPUs (Intel Xeon).", "BoltzTraP2, band interpolation and Boltzmann transport (12 atoms, 4 bands, 664 irreducible k-points): 29 s on 4 vCPUs (AMD EPYC).", "Together these used 51 vCPU-minutes."]}}